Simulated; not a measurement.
{"formula": "Y6NiAs2", "space_group": "P-62m", "property": "magnetic moments under pressure", "method": {"name": "r²SCAN, from cells of slightly less and more volume with the shape and atoms relaxed, at 0 K", "program": "dft", "known_error": "In our tests of r²SCAN on three strongly magnetic metals, the net moment's fall with pressure was within 12% of the measured one in two of them, but three times too small in YFe₂, and in 29 crystals whose d ln m/d ln V was 1 or more, another meta-GGA found no magnetic order in half, and typically differed by a factor of two in the rest."}, "notes": ["The remaining notes are on the crystal's structure and ground state.", "r²SCAN can give a metal moments that are too large, or that the real one lacks, and can choose the wrong order."], "values": {"log_moment_slope_with_log_volume": 0.21, "hydrostatic_bulk_modulus_GPa": 68.1}, "structure": {"cell": {"a": 7.988, "c": 4.028}, "sites": [["Y", "3f", 0.4123, 0, 0], ["Y", "3g", 0.7552, 0, 0.5], ["Ni", "1a", 0, 0, 0], ["As", "2d", "1/3", "2/3", 0.5]], "relaxed_in": "r²SCAN", "starting_structure": "a calculated one from the Alexandria database"}, "ground_state": {"method": "r²SCAN", "program": "dft", "energy_above_hull_meV_per_atom": 88, "magnetic_order": "ferromagnetic"}, "notes_on_the_results": {"notes": ["With 2% less and more volume (steps of 0.02 in ln V), and the shape and atoms relaxed, in the same magnetic order, the pressure changes by +1.41 and −1.31 GPa, which is a bulk modulus of 68.1 GPa. Each 1% of volume changes a by 0.32% and c by 0.37%.", "The integral of the spin density's size, which is 0.57 μB per atom, changes by −0.44% when squeezed and by +0.40% when stretched, so d ln m/d ln V is 0.21. The net moment changes by −0.034 and +0.030 μB per formula unit."]}, "run_times": {"this_property": ["r²SCAN relaxation in a fixed cell, 7 runs (9 atoms, 588 k-points, spin-polarised): from 43 s (1 step) to 73 s (3 steps) on 16 vCPUs (Intel Xeon), summing to 6.7 min."]}}